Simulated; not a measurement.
{"formula": "Hf2MoSn", "space_group": "P4/mmm", "property": "orbital make-up of the electronic states", "method": {"name": "r²SCAN, with Löwdin's projections of the states", "program": "our DFT code", "known_error": "In our tests on 61 crystals, our DFT code and VASP agreed within 0.05 eV on a centre and 1 point on a share nine times in ten, but another choice of orbitals often changes a share by 10 to 60% of itself, and typically moves a centre by 0.1 eV, or by 0.3 for an early metal's d and 0.7 for a metal's p."}, "notes": ["Our DFT code projects the states on free atoms' orbitals, made orthogonal by Löwdin's method, and our own script averages over energy, so counts and shares are approximate.", "A shell's centre is the mean energy of the middle 80% of its filled states, over all its element's atoms, and its marks are the means around their 10% and 90% points. Its count includes its share of the bonds, so a formally empty shell has one too.", "Energies are from the Fermi level, and states are counted down to −17 eV. A shell may have gaps between its marks, so its centre is a mean and needn't be a level. Weight in a distant band can pull a mark far out, and the centre too.", "Densities of states are of both spins, and are converged to about 5%, except beside narrow peaks and in dips. Those at the Fermi level are averaged over about 0.1 eV, so beside a steep edge they take in its tail.", "The rest of the states lies in shells that aren't named, such as most elements' outer s, or in no orbital, as between the atoms. Most metals' empty p shells aren't projected on, so their neighbours' counts and shares take in part of that weight.", "These states are calculated without spin–orbit coupling, which would split Hf 5d and Sn 5p."], "values": {"filled_shells": {"Hf 5d": {"electrons_per_atom": 3.0, "centre_eV": -2.28, "lower_mark_eV": -5.3, "upper_mark_eV": -0.7}, "Mo 4d": {"electrons_per_atom": 5.4, "centre_eV": -1.91, "lower_mark_eV": -3.5, "upper_mark_eV": -0.8}, "Sn 5s": {"electrons_per_atom": 1.3, "centre_eV": -8.54, "lower_mark_eV": -10.2, "upper_mark_eV": -4.8}, "Sn 5p": {"electrons_per_atom": 2.9, "centre_eV": -3.45, "lower_mark_eV": -6.3, "upper_mark_eV": -1.1}}, "states_at_the_fermi_level_per_eV_per_atom": 0.38, "mean_states_per_eV_per_atom_in_ranges_from_the_fermi_level": {"−1.5 to 0 eV": 0.77, "−0.3 to 0 eV": 0.34, "0 to 0.3 eV": 0.54, "0 to 1.5 eV": 0.68}, "shares_at_the_fermi_level_percent": {"Hf 5d": 65, "Mo 4d": 16, "Sn 5p": 8, "Sn 5s": 1, "the rest": 9}, "states_at_the_fermi_level_per_eV_per_atom_of_its_element": {"Hf 5d": 0.5, "Mo 4d": 0.25, "Sn 5s": 0.021, "Sn 5p": 0.13}}, "structure": {"cell": {"a": 3.524, "c": 6.371}, "sites": [["Hf", "2g", 0, 0, 0.233], ["Mo", "1c", 0.5, 0.5, 0], ["Sn", "1d", 0.5, 0.5, 0.5]], "relaxed_in": "r²SCAN", "starting_structure": "a calculated one from the Alexandria database"}, "ground_state": {"method": "r²SCAN", "program": "our DFT code", "energy_above_hull_meV_per_atom": 30, "magnetic_order": "none"}, "notes_on_the_results": {"notes": ["Within 1.5 eV of the Fermi level the density of states, per eV and atom and averaged over about 0.1 eV, is highest (1.67) at the lower end of that range. Within 1.5 eV of the Fermi level it is lowest (0.33) at −0.10 eV."]}, "run_times": {"this_property": ["Our DFT code, r²SCAN single point with density of states (4 atoms, 600 k-points, 3,971-point k-mesh for the density of states): 27 s on 4 vCPUs (AMD EPYC)."]}}